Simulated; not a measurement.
{"formula": "LiAlTe2", "space_group": "I-42d", "property": "point defect", "of": {"defect": "Si on Al's site"}, "method": {"name": "HSE06 supercell at one k-point, with the atoms held where r²SCAN+rVV10 left them after a search in PBEsol, and corrected for its size", "program": "VASP 6.6.1, with our DFT code for the band gap and the permittivities, and pydefect 0.10.1 for the correction"}, "notes": ["Charges from +1 to −3 were calculated, in a supercell of 48 atoms whose images lie 11.6 Å apart. There, at one mean-value k-point, away from Γ, VASP relaxed 22 defect structures with PBEsol, and then, with r²SCAN+rVV10, the best at each charge that the defect held. A relaxation stops, often at its first step in the second functional, once it is predicted to gain under 4 meV more in the first or 8 meV in the second, and that gain is counted. One that runs out of steps may have up to 50 meV left. The size correction (after Kumagai and Oba) uses a static permittivity of 7.4 to 8.0 by axis.", "Only the nearest neighbours are listed, so longer bonds may be left out.", "The remaining notes are on the crystal's structure and ground state.", "The gap in r²SCAN+rVV10 is typically 20 to 30% too narrow, by our tests.", "With spin–orbit coupling a gap in r²SCAN+rVV10 is usually too narrow, so it needn't be nearer the real one than the gap without."], "caution": "Some of these results are doubtful; see the notes after them.", "values": {"host_band_gap_eV": 3.08, "stable_charges": [1, 0, -1], "transition_levels": [{"charges": "+1/0", "above_valence_band_eV": 1.97, "below_conduction_band_eV": 1.11}, {"charges": "0/-1", "above_valence_band_eV": 2.12, "below_conduction_band_eV": 0.96}]}, "structure": {"cell": {"a": 6.35, "c": 11.766}, "sites": [["Li", "4a", 0, 0, 0], ["Al", "4b", 0, 0, 0.5], ["Te", "8d", 0.2669, 0.25, 0.125]], "relaxed_in": "r²SCAN+rVV10", "starting_structure": "a measured one from the Crystallography Open Database"}, "ground_state": {"method": "r²SCAN+rVV10", "program": "our DFT code", "energy_above_hull_meV_per_atom": 0, "magnetic_order": "none"}, "notes_on_the_results": {"notes": ["VASP then ran HSE06 on four of the defect's structures and on the perfect cell, with the atoms held. Those are the states that were stable in r²SCAN or might become so, and the hybrid hasn't tested any other charge. The valence-band top is the perfect cell's highest level, moved by r²SCAN's step from its k-point to the true top, and the gap of 3.1 eV is HSE06's by our DFT code. These values leave out spin–orbit coupling, which narrows the ground state's gap by 0.22 eV.", "As the Fermi level rises through the gap, the defect's charge goes from +1 to 0, then −1. (+1/0) lies 1.97 eV above the valence-band top and 1.11 eV below the conduction-band bottom. (0/−1) lies 2.12 eV above the valence-band top and 0.96 eV below the conduction-band bottom.", "Counting from the valence-band top, the study from r²SCAN+rVV10's energies, in the same gap, has (+1/0) at 1.88 eV; (0/−1) at 2.09 eV.", "At a charge of +1, it has 4 Te at 2.54 Å, where Al had 4 Te at 2.62 Å. At a charge of 0, with one unpaired electron and 89% of the atoms' spin on one Si and four Te, it has 4 Te at 2.65 Å, where Al had 4 Te at 2.62 Å. At a charge of −1, it has 3 Te at 2.63 to 2.66 Å, 2 Li at 2.93 to 3.16 Å and 1 Al at 3.19 Å, where Al had 4 Te at 2.62 Å (of which 1 Te is now 4.29 Å away), and lies 1.9 Å off the site.", "The charge 0 is stable by only 0.08 eV, which is within this method's error, so it may not be stable at all. HSE06 often makes so wide a gap too narrow, by a few tenths of an eV or, in the widest, by over 2 eV, so levels may lie further from one edge or both than is given, and one just inside the true gap may be missed."], "on_the_method": {"known_error": "Twenty donors' levels were 0.13 eV from measured ones on average, but the eight deeper than 0.1 eV were 0.3 off and the worst 1.2."}}, "run_times": {"this_property": ["Our DFT code, r²SCAN single point, 2 runs (8 atoms): 8 s (36 k-points) and 10 s (200 k-points) on 4 vCPUs (AMD EPYC).", "Our DFT code, r²SCAN single point with band energies, 2 runs (8 atoms, 36 k-points): 7 s (bands at 10 k-points) and 14 s (bands at 49 k-points) on 4 vCPUs (AMD EPYC).", "Our DFT code, HSE06 single point with band energies (8 atoms, 75 k-points, bands at 4 k-points): 49 s on 16 vCPUs (AMD EPYC).", "Our DFT code, r²SCAN single point with band energies (8 atoms, 75 k-points, bands at 4 k-points): 7 s on 4 vCPUs (AMD EPYC).", "Our DFT code, r²SCAN DFPT Γ-point phonons, permittivity and Born charges with their ground state (8 atoms, 75 k-points, further k-points of its own for the field's response): 36 s on 16 vCPUs (AMD EPYC).", "pydefect, finite-size charge corrections, 26 runs: 2 to 3 s each on 4 vCPUs (AMD EPYC), summing to 70 s.", "Its runs, timed or not, include those on the perfect crystal, and the semilocal search for the defect's structures."]}}